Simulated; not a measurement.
{"formula": "Ca2CoWO6", "space_group": "R3", "property": "infrared spectrum", "method": {"name": "r²SCAN+U (U = 2.3 eV on Co and 3 eV on W), from the harmonic vibrations at Γ and the Born charges, with those charges from Berry phases, and with the electronic permittivity in HSE06", "program": "dft", "known_error": "In our tests of r²SCAN on 200 measured infrared and Raman lines of 41 crystals, half of the frequencies were within 1.6% and nine in ten within 7%, soft ones worst, but no intensity was compared with a measurement; none of those tests was on a magnet."}, "notes": ["In our tests HSE06's electronic permittivity was 5% below the measured one in MnO, and 7 to 25% below PBEsol+U's in four oxides.", "By symmetry, the optical modes are 9A + 9E, seen in both Raman and infrared spectra.", "Only a few kinds of bond are examined in naming a mode's motion, so it may also stretch others.", "The lines are at their harmonic, transverse frequencies. Stability away from Γ wasn't calculated. Intensities are areas, averaged over directions and for a mole of the formula as it's written. A relative one has the largest as 100. Brackets give the direction of the field that is absorbed. Only the main shares of the kinetic energy are given.", "The values leave out spin–orbit coupling.", "The remaining notes are on the crystal's structure and ground state.", "In our tests on oxides, the gap in r²SCAN with a U missed measured ones by 0.5 eV on average, and was about as often too wide as too narrow.", "r²SCAN+U can choose the wrong magnetic order, or give one to a crystal that really has none."], "values": {"infrared_active_lines": 18, "strongest_line_cm-1": 350, "its_intensity_km_per_mol": 3587, "total_intensity_km_per_mol": 10634, "highest_polar_longitudinal_frequency_cm-1": 835, "lines": [{"frequency_cm-1": 105, "symmetry": "E (⊥ c)", "relative_intensity": 2, "raman_active": true, "kinetic_energy": "O 84%, Ca 16%"}, {"frequency_cm-1": 106, "symmetry": "A (∥ c)", "relative_intensity": 15, "raman_active": true, "kinetic_energy": "Ca 75%, O 17%"}, {"frequency_cm-1": 165, "symmetry": "A (∥ c)", "relative_intensity": 14, "raman_active": true, "kinetic_energy": "Ca 84%, O 15%"}, {"frequency_cm-1": 180, "symmetry": "E (⊥ c)", "relative_intensity": 10, "raman_active": true, "kinetic_energy": "O 47%, Ca 44%"}, {"frequency_cm-1": 212, "symmetry": "A (∥ c)", "relative_intensity": 8, "raman_active": true, "kinetic_energy": "Co 76%"}, {"frequency_cm-1": 229, "symmetry": "E (⊥ c)", "relative_intensity": 16, "raman_active": true, "kinetic_energy": "Co 59%, O 26%"}, {"frequency_cm-1": 240, "symmetry": "E (⊥ c)", "relative_intensity": 0, "raman_active": true, "kinetic_energy": "Ca 58%, O 24%"}, {"frequency_cm-1": 274, "symmetry": "E (⊥ c)", "relative_intensity": 2, "raman_active": true, "kinetic_energy": "Ca 42%, O 23%, W 20%"}, {"frequency_cm-1": 290, "symmetry": "A (∥ c)", "relative_intensity": 16, "raman_active": true, "kinetic_energy": "W 45%, O 39%"}, {"frequency_cm-1": 301, "symmetry": "A (∥ c)", "relative_intensity": 0, "raman_active": true, "kinetic_energy": "O 98%"}, {"frequency_cm-1": 350, "symmetry": "E (⊥ c)", "relative_intensity": 100, "raman_active": true, "kinetic_energy": "O 78%"}, {"frequency_cm-1": 365, "symmetry": "A (∥ c)", "relative_intensity": 0, "raman_active": true, "kinetic_energy": "O 99%"}, {"frequency_cm-1": 443, "symmetry": "A (∥ c)", "relative_intensity": 1, "raman_active": true, "kinetic_energy": "O 98%"}, {"frequency_cm-1": 470, "symmetry": "E (⊥ c)", "relative_intensity": 3, "raman_active": true, "kinetic_energy": "O 99%"}, {"frequency_cm-1": 579, "symmetry": "E (⊥ c)", "relative_intensity": 7, "raman_active": true, "kinetic_energy": "O 100%", "motion": "stretches W–O"}, {"frequency_cm-1": 586, "symmetry": "A (∥ c)", "relative_intensity": 40, "raman_active": true, "kinetic_energy": "O 97%", "motion": "stretches W–O"}, {"frequency_cm-1": 625, "symmetry": "E (⊥ c)", "relative_intensity": 59, "raman_active": true, "kinetic_energy": "O 97%", "motion": "stretches W–O"}, {"frequency_cm-1": 834, "symmetry": "A (∥ c)", "relative_intensity": 0, "raman_active": true, "kinetic_energy": "O 100%", "motion": "stretches W–O"}]}, "structure": {"cell": {"a": 5.512, "c": 13.493}, "sites": [["Ca", "3a", 0, 0, 0], ["Ca", "3a", 0, 0, 0.5027], ["Co", "3a", 0, 0, 0.2388], ["W", "3a", 0, 0, 0.7358], ["O", "9b", 0.0114, 0.4241, 0.4776], ["O", "9b", 0.0937, 0.7354, 0.3152]], "relaxed_in": "r²SCAN+U (U = 2.3 eV on Co and 3 eV on W)", "starting_structure": "a calculated one from the Materials Project"}, "ground_state": {"method": "r²SCAN+U", "program": "dft", "energy_above_hull_meV_per_atom": 27, "magnetic_order": "antiferromagnetic"}, "notes_on_the_results": {"notes": ["The Born charges, as means over directions and each element's atoms, are 2.49 for Ca, 2.64 for Co, 7.49 for W and −2.52 for O. A line's dipole needn't follow from the mean Born charges, since their principal values run from −4.22 to −1.55 for O.", "The remaining notes are on the crystal's structure and ground state.", "The crystal lies 27 meV per atom above another structure of this formula, a measured one (COD 7222332) in space group P2_1/c."]}, "run_times": {"this_property": ["r²SCAN+U finite-difference Γ-point phonons with their ground state (20 atoms, 64 k-points, spin-polarised): 23 min on 16 vCPUs (Intel Xeon).", "r²SCAN+U single point with Berry-phase polarisation, 21 runs (20 atoms, 6×6×6 k-mesh, spin-polarised): 31 s to 2.4 min each on 16 vCPUs (Intel Xeon), summing to 35 min.", "HSE06 single point (20 atoms, 25 k-points, spin-polarised): 2.7 min on 16 vCPUs (Intel Xeon).", "HSE06 DFPT permittivity and Born charges with their ground state (20 atoms, 25 k-points, further k-points of its own for the field's response, spin-polarised): 6.0 min on 32 vCPUs (Intel Xeon).", "Together these used 19 vCPU-hours."]}}